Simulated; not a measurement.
{"film": "amorphous In–Ga–Zn oxide (In:Ga:Zn = 10:1:1)", "defect": "an oxygen vacancy", "method": "Plane-wave PAW DFT in VASP 6.6.1, with the potentials In_d, Ga_d_GW, Zn, O and H, at 450 eV, in a periodic amorphous cell of about 72 metal atoms, made self-consistent at the one k-point (¼, ¼, ¼). Each run begins with a rough one in PBEsol, which in a charged cell gives a BRMIX warning, as it starts from neutral atoms. Every run is a single point at a structure that r²SCAN relaxed in our DFT code, in a cell that a learned potential had quenched. A defect's structure is a minimum from a search about one site. It needn't be the lowest there, nor its charge the stable one. The cell has one defect for about 100 O, and a uniform background cancels any charge. Its O are matched to the perfect film's by the least movement, which also names any vacant site, and a distance from the defect is from the nearest of that site and its H. The O K edge is the absorption of X-rays by one O's 1s electron, in the dipole approximation, as the mean of three polarisations. The cell is made self-consistent, without spin, with a whole 1s electron or half of one taken from that O and from the cell, in the meta-GGA r²SCAN or LAK. With that density held, the empty levels are found at four special k-points. A line's energy is its level, plus the cost in total energy of the whole hole in the same functional, plus one constant for each method, which puts crystalline ZnO's highest peak at 537.6 eV, the median of seven published spectra, which span 1.1 eV. Lines are Gaussians, 1 eV wide at half height, and there are no vibrations or excitations of a second electron. Everything is for 528 to 548 eV. The edge is where the cross-section first reaches 0.25 Mb, the mean energy is weighted by it, and a peak is a maximum that stands out by 3% of the highest. An initial-state shift is the depth of r²SCAN's 1s level with no hole, less the mean in the perfect cell. For that, the levels of the half of the atoms that lie furthest from the defect are aligned with the perfect cell's. The O is the hydroxyl's, or at a vacancy the one within 4 Å whose level the vacancy changes most, up or down. It's compared with the O at the same site of the perfect film. A film's spectrum would be the mean over all its O. The initial-state shifts aren't corrected for the charged defect's periodic images or background. In, Ga and Zn count as bonded to O within 2.65, 2.35 and 2.5 Å, and to H within 2.45, 2.2 and 2.25, and H to O within 1.3.", "film's_making": "The film is modelled by 7 cubic, periodic and stoichiometric cells of 177 atoms, with no surface and no hydrogen of their own. A learned potential cooled each from a melt, at 30 K/ps from 1,900 to 700 K, at no pressure. Most compositions were cooled more slowly, but those like this one then tend to crystallise. 1 more of this film's cells was dropped for beginning to crystallise. r²SCAN relaxed the cells to zero pressure, though a cube keeps a shear stress of about 1 GPa, and aged them: it put a vacancy (neutral, and +2) or a proton at each O, or a hydride beside each metal atom, relaxed, undid that and relaxed again, and kept any form that was over 0.04 eV lower with no O–O or metal–metal bond. A wider search can still find lower ones. A sputtered or ALD film isn't made so, and its structure may differ.", "known_errors": "At three sites in r²SCAN with a whole hole, a 3×3×3 mesh in place of the four k-points changed the cross-section by 1% on average, and moved the edge and peaks by at most 0.1 eV, though a faint peak can come or go. No larger cell was tried, and no second code has repeated a spectrum.", "lab_check": "Six measured peaks of crystalline β-Ga₂O₃, In₂O₃ and Mg(OH)₂ were compared with our nearest ones. On the scale that we had fixed beforehand, from the highest peaks of ZnO and MgO, r²SCAN's with a whole hole were 1.0 eV off on average, or 30% of the peaks' spacing, which misses our bar of 15%. That matched different peaks of MgO, so after seeing the spectra we set the scale here on ZnO alone. On it the miss is 0.5 eV (15%) with a whole hole in either functional, which is no fresh test. Half a hole does as well on the oxides, but gives no separate first peak in the hydroxide. The heights weren't checked, and we found no measured spectrum of a film like these or of a defect.", "series": "O K edges: oxygen vacancies in amorphous In–Ga–Zn oxide (In:Ga:Zn = 10:1:1)", "cell": {"name": "cell 2, site 75", "atoms_with_no_defect": "In60 Ga6 Zn6 O105", "side_Å": 13.31, "film's_density_g/cm³": 6.57}, "charge": "+2", "metals_about_the_vacant_site_in_the_perfect_film": "In2Ga", "atoms_within_4_Å_of_the_defect_or_described_below,_by_their_numbers_in_this_cell,_xyz_in_Å": "the vacant site: 0.00 0.00 0.00; In 56: -1.39 -1.50 -0.13; O 110: -2.00 0.37 0.45; In 52: 1.52 0.41 -1.56; Ga 63: -1.25 1.85 -0.39; O 129: 0.49 2.04 -0.86; O 88: 2.14 -1.27 -0.56; O 103: -0.34 -1.97 1.88; O 150: 0.00 -0.12 -3.00; O 147: -0.18 -3.12 -0.71; O 121: 3.13 1.08 -0.11; O 171: 0.74 2.27 2.31; O 104: -2.68 -0.99 -1.89; In 51: 1.56 -1.77 2.71; O 90: -1.82 3.08 0.86; O 101: -2.60 2.03 -1.62; Zn 68: -1.40 -1.08 3.32; In 48: 2.69 1.76 2.08; O 97: 3.05 -0.36 2.32; In 41: 2.01 -3.30 -0.61; O 153: -2.62 -2.81 0.85; Zn 67: -0.40 1.42 3.67; O 144: 0.47 -0.27 3.93", "about_this_form": ["The film doesn't go back once this defect is undone, so its changes include a lasting rearrangement."], "O": "atom 110", "is": "the most changed O within 4 Å", "neighbours_(and_how_many_O_each_metal_has)": "Ga at 1.86 Å (4 O), In at 2.05 Å (5 O), In at 2.28 Å (6 O), In at 2.57 Å (6 O)", "from_the_defect_Å": 2.08, "in_the_perfect_film": "In at 2.10 Å (6 O), Ga at 2.11 Å (5 O), In at 2.16 Å (6 O), In at 2.17 Å (6 O)", "moved_from_there_Å": 0.67, "initial-state_shift_in_r²SCAN_eV": 0.49, "of_which_the_change_from_the_perfect_film_eV": 0.76, "absorption_in_the_perfect_film": {"cross-section_in_Mb_at_every_0.5_eV_from_528_eV": {"r²SCAN, whole hole": "0.00 0.00 0.00 0.00 0.01 0.03 0.07 0.15 0.27 0.45 0.66 0.80 0.88 0.89 0.81 0.69 0.61 0.65 0.69 0.73 0.83 0.88 0.94 0.92 0.85 0.77 0.59 0.43 0.34 0.30 0.28 0.29 0.32 0.34 0.32 0.28 0.25 0.26 0.26 0.27 0.27", "r²SCAN, half a hole": "0.00 0.00 0.00 0.01 0.03 0.06 0.12 0.20 0.30 0.46 0.65 0.76 0.82 0.88 0.86 0.75 0.70 0.70 0.72 0.81 0.91 1.03 1.12 1.16 1.20 1.09 0.80 0.59 0.47 0.40 0.37 0.40 0.44 0.41 0.36 0.32 0.31 0.31 0.31 0.30 0.29", "LAK, whole hole": "0.00 0.00 0.00 0.00 0.01 0.03 0.07 0.15 0.27 0.44 0.63 0.76 0.84 0.86 0.82 0.73 0.63 0.63 0.65 0.69 0.77 0.83 0.89 0.87 0.81 0.74 0.59 0.44 0.35 0.30 0.29 0.29 0.32 0.35 0.31 0.27 0.25 0.26 0.26 0.26 0.26"}, "peaks_in_eV_(and_Mb)": {"r²SCAN, whole hole": "534.3 (0.90), 539.1 (0.95), 544.5 (0.34)", "r²SCAN, half a hole": "534.7 (0.89), 540.0 (1.20), 544.0 (0.44)", "LAK, whole hole": "534.4 (0.86), 539.1 (0.89), 544.4 (0.35)"}, "edge_eV": {"r²SCAN, whole hole": 531.92, "r²SCAN, half a hole": 531.77, "LAK, whole hole": 531.92}, "mean_energy_eV": {"r²SCAN, whole hole": 538.42, "r²SCAN, half a hole": 538.69, "LAK, whole hole": 538.45}}, "absorption_with_the_defect": {"cross-section_in_Mb_at_every_0.5_eV_from_528_eV": {"r²SCAN, whole hole": "0.00 0.00 0.00 0.00 0.01 0.08 0.20 0.30 0.43 0.52 0.59 0.71 0.87 0.97 0.92 0.76 0.60 0.53 0.58 0.66 0.67 0.72 0.74 0.68 0.62 0.54 0.49 0.51 0.49 0.41 0.33 0.30 0.31 0.35 0.38 0.38 0.35 0.33 0.35 0.38 0.41", "r²SCAN, half a hole": "0.00 0.00 0.00 0.01 0.03 0.10 0.22 0.38 0.50 0.54 0.58 0.70 0.82 0.97 1.06 0.93 0.70 0.65 0.72 0.75 0.79 0.85 0.85 0.82 0.75 0.69 0.69 0.70 0.61 0.49 0.41 0.39 0.40 0.42 0.44 0.41 0.37 0.39 0.42 0.46 0.48", "LAK, whole hole": "0.00 0.00 0.00 0.00 0.03 0.12 0.23 0.31 0.41 0.50 0.58 0.70 0.85 0.94 0.91 0.75 0.60 0.53 0.56 0.61 0.62 0.66 0.69 0.65 0.60 0.52 0.47 0.48 0.48 0.41 0.34 0.31 0.31 0.36 0.39 0.39 0.35 0.33 0.34 0.38 0.41"}, "peaks_in_eV_(and_Mb)": {"r²SCAN, whole hole": "534.6 (0.97), 538.8 (0.75), 545.3 (0.39)", "r²SCAN, half a hole": "535.0 (1.06), 538.7 (0.85), 545.0 (0.44)", "LAK, whole hole": "534.6 (0.95), 538.9 (0.69), 545.2 (0.39)"}, "edge_eV": {"r²SCAN, whole hole": 531.26, "r²SCAN, half a hole": 531.12, "LAK, whole hole": 531.15}, "mean_energy_eV": {"r²SCAN, whole hole": 538.5, "r²SCAN, half a hole": 538.69, "LAK, whole hole": 538.49}}, "change_from_the_perfect_film_eV": {"edge": {"r²SCAN, whole hole": -0.67, "r²SCAN, half a hole": -0.66, "LAK, whole hole": -0.77}, "mean energy": {"r²SCAN, whole hole": 0.08, "r²SCAN, half a hole": 0.0, "LAK, whole hole": 0.05}}, "run_times": ["r²SCAN ground state, with core levels and field gradients, in VASP, 2 runs (176 to 177 atoms): 630 to 712 s each on 16 vCPUs (Intel Xeon).", "r²SCAN single point with a core hole, and its absorption at that density, in VASP, 2 runs (176 to 177 atoms): 2,265 to 2,582 s each on 16 vCPUs (AMD EPYC, Intel Xeon).", "r²SCAN single point with half a core hole, and its absorption at that density, in VASP, 2 runs (176 to 177 atoms): 2,060 to 3,119 s each on 16 vCPUs (Intel Xeon).", "LAK single point with a core hole, and its absorption at that density, in VASP, 2 runs (176 to 177 atoms): 1,696 to 2,749 s each on 16 vCPUs (AMD EPYC).", "LAK ground state, with core levels and field gradients, in VASP, 2 runs (176 to 177 atoms): 697 to 904 s each on 16 vCPUs (AMD EPYC, Intel Xeon)."]}